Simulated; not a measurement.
{"formula": "MgInAlF6", "space_group": "P312", "property": "Pockels effect", "method": {"name": "r²SCAN perturbation theory for χ⁽²⁾, the Raman tensors, the Born charges and the vibrations at Γ, in a clamped cell at 0 K and at low optical frequency", "program": "The DFT code, with our own scripts for combining those by Veithen, Gonze and Ghosez's formula", "known_error": "In our tests on ten bulk crystals with gaps over 1.5 eV in r²SCAN, a main entry was typically 16% from the measured one and 0.6 to 1.3 times it, but three or four times off against films of AlN and GaN, and other entries were rougher."}, "notes": ["r is in Voigt's notation, with x along a and z along c. Symmetry gives the entries that aren't listed, and all change sign in the inverted crystal.", "Each largest value is over all polarisations of the light and directions of the field. The field's sense, which isn't given, is the one that makes r positive, and its parts' signs follow that.", "A field E changes the refractive index n by −n³rE/2.", "A direction in square brackets is a lattice vector's.", "The remaining notes are on the crystal's structure and ground state.", "The gap of a halide in r²SCAN is typically 25 to 35% too narrow, by our tests."], "values": {"largest_r_pm_per_V": 0.7, "largest_n3r_pm_per_V": 2.49, "largest_n3r_over_the_permittivity_along_the_field_pm_per_V": 0.3, "of_the_largest_r": {"light_polarised": "at θ = 85° from z and φ = 60° from x", "field": "along [1 −1 0]", "electrons_part_pm_per_V": 0.29, "ions_part_pm_per_V": 0.41, "clamped_permittivity_along_the_field": 8.24, "vibrations_that_give_most": [{"frequency_cm-1": 56, "part_pm_per_V": 0.29, "kinetic_energy": "59% on In and 30% on F"}, {"frequency_cm-1": 366, "part_pm_per_V": 0.1, "kinetic_energy": "97% on F"}]}, "r_pm_per_V": {"r22": -0.7, "r41": 0.06}, "electrons_parts_pm_per_V": {"r22": -0.29, "r41": 0.0}, "ions_parts_pm_per_V": {"r22": -0.41, "r41": 0.06}, "refractive_indices_for_light_polarised": {"across c": 1.526, "along c": 1.527}}, "structure": {"cell": {"a": 5.108, "c": 6.015}, "sites": [["Mg", "1a", 0, 0, 0], ["In", "1d", "1/3", "2/3", 0.5], ["Al", "1e", "2/3", "1/3", 0], ["F", "6l", 0.3584, 0.0568, 0.8297]], "relaxed_in": "r²SCAN", "starting_structure": "a calculated one from the Alexandria database"}, "ground_state": {"method": "r²SCAN", "program": "dft", "energy_above_hull_meV_per_atom": 49, "magnetic_order": "none"}, "notes_on_the_results": {"notes": ["The electrons' response keeps r²SCAN's own gap, which is about 4.7 eV on its k-mesh, though a mesh can miss the band edges. The cell is clamped, as above its acoustic resonances, so the part that a piezoelectric strain adds is left out.", "The product n³r is largest for about the same light and field as r.", "The ratio of n³r to the clamped permittivity along the field is largest for about the same light and field as r."]}, "run_times": {"this_property": ["r²SCAN DFPT Raman tensors and χ⁽²⁾ with their ground state (9 atoms, 3×3×3 k-mesh, 4×4×4 k-mesh for the density and further k-points of its own for the field's response): 26 s on 16 vCPUs (AMD EPYC).", "r²SCAN DFPT Γ-point phonons, permittivity and Born charges with their ground state (9 atoms, 81 k-points, further k-points of its own for the field's response): 17 s on 16 vCPUs (AMD EPYC).", "Together these used 11 vCPU-minutes."]}}